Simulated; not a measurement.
{"formula": "Ca3Co4Sn4", "space_group": "I-43m", "property": "electric field gradients and quadrupole couplings", "method": {"name": "r²SCAN", "program": "dft", "known_error": "In our tests on 74 crystals, none a known magnet or with a U, 83 quadrupole couplings lay typically 10% from the measured ones, but small ones can be far off, and in four salts with nearly degenerate d orbitals Fe's Mössbauer splittings were mostly 1.6 to 3 times too large."}, "notes": ["The gradients are for atoms at rest. Vzz is the tensor's principal value of largest size. A coupling is the size of eQVzz/h, for the isotope's tabulated quadrupole moment Q (Stone, IAEA, INDC(NDS)-0833, 2021).", "Spin–orbit coupling is left out, which can move the gradients at and beside Sn. In our tests it moved some heavy elements' by next to nothing, and Bi's in Bi₂Se₃ by over half.", "The gradients are those of the magnetic state, whose order, uneven filling of the orbitals or slight distortion can give a site a gradient or an asymmetry that the structure's symmetry forbids. Where it makes a site's atoms differ, the largest is given. An NQR line leaves out the hyperfine field of that order, which would split it.", "The remaining notes are on the crystal's structure and ground state.", "r²SCAN puts the magnetic metals Cr, Fe and Co too low in energy beside many of their compounds, so one that has been made can seem unstable, most of all where that element is among its competing phases.", "r²SCAN can give a metal moments that are too large, or that the real one lacks, and can choose the wrong order."], "caution": "Some of these results are doubtful; see the notes after them.", "structure": {"cell": {"a": 7.717}, "sites": [["Ca", "6b", 0, 0.5, 0.5], ["Co", "8c", 0.1166, 0.1166, 0.1166], ["Sn", "8c", 0.3014, 0.3014, 0.3014]], "relaxed_in": "r²SCAN", "starting_structure": "a calculated one from the Alexandria database"}, "values": {"sites": {"Ca": {"Vzz_1e21_V_per_m2": -4.5, "asymmetry": 0.0, "isotope": "43Ca", "quadrupole_coupling_size_MHz": 4.44, "highest_NQR_line_MHz": 0.951}, "Co": {"Vzz_1e21_V_per_m2": -0.7, "asymmetry": 0.0, "Vzz_axis": "along ⟨111⟩ (towards a neighbouring Sn)", "isotope": "59Co", "quadrupole_coupling_size_MHz": 7.09, "highest_NQR_line_MHz": 1.52}, "Sn": {"Vzz_1e21_V_per_m2": -20.2, "asymmetry": 0.0}}}, "ground_state": {"method": "r²SCAN", "program": "dft", "energy_above_hull_meV_per_atom": 160, "magnetic_order": "antiferromagnetic"}, "notes_on_the_results": {"notes": ["Among the atoms of Co, Vzz lies along 4 different directions.", "By Löwdin's projections, Co's d orbitals hold 7.95 electrons, and dxy + dx²−y² − (dxz + dyz)/2 − dz² is +0.11, with z along the axis of Vzz. These counts move charge from anions to cations, so they compare only between sites with like neighbours, and to about 0.03 electron. A positive imbalance makes Vzz more positive, but uneven p orbitals, which aren't counted, often outweigh it.", "At Ca and Sn, a coarser mesh of k-points may change the gradient by up to a quarter, or by 0.04 × 10²¹ V/m² where it is small."]}, "run_times": {"this_property": ["r²SCAN single point with electric field gradients, 2 runs (22 atoms, spin-polarised): 43 s (256 k-points) and 80 s (500 k-points) on 16 vCPUs.", "r²SCAN single point (22 atoms, 256 k-points, spin-polarised): 74 s on 16 vCPUs (Intel Xeon).", "Together these used 53 vCPU-minutes."]}}